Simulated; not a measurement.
{"formula": "Am4O3Br4", "space_group": "Pmm2", "property": "relaxed structure and formation energy", "method": {"name": "r²SCAN+rVV10", "program": "dft", "known_error": "On compounds of Pa to Cm in our tests, with or without rVV10, it missed over 50 measured formation enthalpies by 0.07 to 0.08 eV per atom and 147 volumes by 2.2% on average."}, "notes": ["DFT took every step of the relaxation. No distortion of lower symmetry was looked for, except any that an order of spins or orbitals brings, so the crystal may be unstable against one.", "The values with spin–orbit coupling rest on a further run, with no atom moved and the spins started along c. All the others leave it out. With Pa to Cm we haven't tested the coupling's effect on the formation energy against measurement, and it can differ much between functionals and between programs.", "The hull is built from a list of measured and predicted phases of these elements, in the same method. Most of those were relaxed by a learned potential and then loosely by DFT, which in a few left the potential's cell as it was.", "In our tests the cohesive energies of Th to Cm missed by up to 1 eV per atom.", "The density takes Am's mass number as 243.", "The states at the Fermi level are averaged over about 0.1 eV.", "A label such as Am1 counts that element's sites, in the structure's order.", "Our list of phases has no other structure of this formula, so none was compared.", "Nearly all the compounds of Am from which the hull is built are copies of like elements' compounds, so a missing competing phase is likelier than usual.", "A partly filled 5f shell has several states in r²SCAN, and a calculation can end in one that is up to 0.1 eV per atom above the lowest, with another gap and another ranking of the magnetic orders. In our tests, r²SCAN's volumes for metals with moments on americium ran from 4 to 15% too large. In our tests against measurement, r²SCAN bound trivalent americium too weakly, by about 0.8 eV for each Am atom, and tetravalent by 0.4. So it can make americium divalent where it really isn't.", "The moments on americium are the spins alone, without the orbital moment. In trivalent americium, the usual kind, the orbital moment cancels the spin, so americium may really have no moment.", "Americium has no stable isotope, so this crystal is radioactive.", "DFT can miss strong correlation in the 5f bands of americium, so the real states at the Fermi level may be quite different.", "Without a U, r²SCAN+rVV10 can turn an insulating oxide or halide with moments into a metal.", "r²SCAN+rVV10 can give a metal moments that are too large, or that the real one lacks, and can choose the wrong order."], "caution": "Some of these results are doubtful; see the notes after them.", "values": {"formation_energy_eV_per_atom": -2.645, "energy_above_hull_meV_per_atom": 13, "cohesive_energy_eV_per_atom": 4.91, "band_gap_eV": 0.0, "states_at_fermi_level_per_eV_per_atom": 0.63, "unenhanced_sommerfeld_coefficient_mJ_per_K2_per_mol_of_atoms": 1.49, "density_g_per_cm3": 9.06, "volume_Å3_per_atom": 22.32, "magnetic_order": "ferromagnetic", "kind_of_order_is_decided_in_this_method": false, "net_moment_μB_per_formula_unit": 26.0, "formation_energy_with_spin_orbit_eV_per_atom": -2.663, "band_gap_with_spin_orbit_eV": 0.0, "states_at_fermi_level_with_spin_orbit_per_eV_per_atom": 0.92, "dimensions_of_bonding": 2, "is_polar": true, "nearest_neighbours_Å": {"Am–O": 2.28, "Am–Br": 3.05}, "neighbours": {"Am1": "4 O (2 at 2.32 and 2 at 2.46 Å) and 4 Br at 3.19 Å", "Am2": "2 O at 2.30 Å (98° apart) and 5 Br (4 at 3.05 and 1 at 3.69 Å) [1 more Br at 4.36 Å]", "Am3": "3 O (1 at 2.28 and 2 at 2.36 Å) and 4 Br (2 at 3.15 and 2 at 3.18 Å)", "O1": "4 Am (2 at 2.28 and 2 at 2.32 Å)", "O2": "4 Am (1 at 2.30, 2 at 2.36 and 1 at 2.46 Å)", "Br1": "4 Am at 3.15 Å", "Br2": "5 Am (4 at 3.18 and 1 at 3.69 Å)", "Br3": "4 Am (2 at 3.05 and 2 at 3.19 Å)"}, "shortest_distances_of_other_pairs_Å": {"Am–Am": 3.69}, "lowest_mixture_of_other_formulas": [{"formula": "Am2O2Br", "space_group": "C2/m", "share_of_atoms": 0.455, "formation_energy_eV_per_atom": -2.913, "structure_is_by_analogy": true}, {"formula": "AmOBr", "space_group": "P4/nmm", "share_of_atoms": 0.273, "formation_energy_eV_per_atom": -2.804}, {"formula": "AmBr2", "space_group": "P4/n", "share_of_atoms": 0.273, "formation_energy_eV_per_atom": -2.084, "structure_is_by_analogy": true}], "energy_above_that_mixture_meV_per_atom": 13}, "structure": {"cell": {"a": 3.91, "b": 7.8, "c": 8.052}, "sites": [["Am", "1a", 0, 0, 0], ["Am", "1b", 0, 0.5, 0.0439], ["Am", "2h", 0.5, 0.2478, 0.6949], ["O", "1c", 0.5, 0, 0.8452], ["O", "2g", 0, 0.2777, 0.8563], ["Br", "1a", 0, 0, 0.5039], ["Br", "1b", 0, 0.5, 0.5023], ["Br", "2h", 0.5, 0.2478, 0.2002]], "relaxed_in": "r²SCAN+rVV10", "before_relaxation": {"source": "a guess, made by putting other elements into another crystal's structure, with its cell estimated from like compounds, by learned potentials and a fit to DFT's volumes", "space_group": "Pmm2", "cell": {"a": 3.88, "b": 7.796, "c": 8.615}, "sites": [["Am", "1a", 0, 0, 0], ["Am", "1b", 0, 0.5, 0.0115], ["Am", "2h", 0.5, 0.2516, 0.7227], ["O", "1c", 0.5, 0, 0.8631], ["O", "2g", 0, 0.2584, 0.8633], ["Br", "1a", 0, 0, 0.538], ["Br", "1b", 0, 0.5, 0.5423], ["Br", "2h", 0.5, 0.2465, 0.1901]]}}, "notes_on_the_results": {"notes": ["Through its 4 O and 4 Br, Am1 shares faces with 4 Am, edges with 4 Am, and corners with 4 Am. Through its 2 O and 5 Br, Am2 shares faces with 2 Am, edges with 2 Am, and corners with 12 Am. Through its 3 O and 4 Br, Am3 shares faces with 3 Am, edges with 3 Am, and corners with 8 Am.", "The strongest bonds, judged by their lengths, form layers, and the shortest contact between those is Br–Br at 3.68 Å.", "The formation energy is relative to double hcp Am (antiferromagnetic in r²SCAN+rVV10, unlike the real metal), O₂ molecules and solid Br₂.", "The magnetic order is undecided, since the lowest states are too close to rank with confidence.", "Spin–orbit coupling's change in the states at the Fermi level is so large that it may come from a sharp peak in the density of states, and is then unreliable."]}, "run_times": {"relaxation_and_ground_state": ["r²SCAN+rVV10 single point, 8 runs (11 atoms, spin-polarised): from 93 s to 2.2 min (both of those: 72 k-points, light settings) on 4 vCPUs (Intel Xeon), summing to 14 min.", "r²SCAN+rVV10 single point, 13 runs (spin-polarised, light settings): from 25 s to 4.5 min (both of those: 22 atoms, 36 k-points) on 16 vCPUs, summing to 15 min.", "r²SCAN+rVV10 relaxation, 5 runs (spin-polarised): from 95 s (11 atoms, 400 k-points, 2 steps) to 19 min (22 atoms, 200 k-points, 4 steps) on 16 vCPUs, summing to 30 min.", "r²SCAN+rVV10 single point with band energies, 2 runs (11 atoms, 400 k-points, spin-polarised): 1.7 min (bands at 5 k-points) and 2.5 min (bands at 190 k-points) on 16 vCPUs (Intel Xeon).", "r²SCAN+rVV10 single point with density of states (11 atoms, 72 k-points, 576-point k-mesh for the density of states, spin-polarised): 78 s on 16 vCPUs (Intel Xeon).", "r²SCAN+rVV10+SOC single point with density of states (11 atoms, 72 k-points, 576-point k-mesh for the density of states): 8.4 min on 16 vCPUs (Intel Xeon).", "Together these used 17 vCPU-hours."]}}